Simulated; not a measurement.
{"formula": "Sc3SnC", "space_group": "Pm-3m", "property": "dilute substitutional solute", "of": {"solute": "Cu"}, "method": {"name": "r²SCAN supercell, relaxed in a fixed cell and corrected for its strain", "program": "dft", "known_error": "In pure non-magnetic metals, plain r²SCAN missed 22 measured heats of solution by 0.13 eV on average and up to 0.5, 32 changes of volume by 0.6 Å³ and up to 3.8, with transition metals' the worst, and 18 bindings with a vacancy by 0.07 eV and up to 0.2, and all three heats at saturation were 0.3 to 0.7 eV too high; no compound was checked."}, "notes": ["One atom of Cu took the place of one of Sn or Sc or C in a supercell of 50 atoms that repeats every 10.1 Å, and the atoms were relaxed in the fixed cell. Each of three unlike sites was calculated.", "Only the kinds of vacancy beside the solute were calculated, and the host's commonest may be another.", "The values leave out spin–orbit coupling."], "structure": {"cell": {"a": 4.523}, "sites": [["Sc", "3c", 0, 0.5, 0.5], ["Sn", "1a", 0, 0, 0], ["C", "1b", 0.5, 0.5, 0.5]], "relaxed_in": "r²SCAN", "starting_structure": "a calculated one from the Materials Project"}, "values": {"replaces": "Sn", "heat_of_solution_from_its_element_eV": -0.79, "chemical_potential_of_the_replaced_atom_for_that_heat_from_its_element_eV": -2.75, "heat_of_solution_at_saturation_eV": -0.25, "change_of_volume_Å3_per_solute_atom": -3.9, "strongest_binding_with_a_neighbouring_vacancy_eV": -0.27, "that_vacancy_is_of": "Sc"}, "ground_state": {"method": "r²SCAN", "program": "dft", "energy_above_hull_meV_per_atom": 0, "magnetic_order": "none"}, "notes_on_the_results": {"notes": ["Its heat of solution on Sn is −0.79 eV, counted from fcc Cu (space group Fm-3m), so dissolving it gives off heat. That is for the growth of the host that favours the solute most, with a chemical potential, counted from the element at 0 K, of −2.75 eV for Sn, in equilibrium with elemental Sc and solid Sc₂C (structure by analogy). The heat would be 0.68 eV on Sc and 1.36 eV on C, in the growth that favours each. So those differences needn't be site preferences. The Cu prefers the site of Sn to that of Sc by 2.81 eV where the host is grown poorest in Sn, the site of Sc to that of Sn by 1.13 eV where it is poorest in Sc, and the site of Sn to that of C by 1.43 eV where it is poorest in C. At saturation the heat on Sn is −0.25 eV, with chemical potentials, counted from the elements at 0 K, of −0.32 eV for Cu and −2.53 eV for Sn, in equilibrium with solid Sc₂C (structure by analogy) and solid ScCu from the Materials Project. That heat depends on how stable solid Sc₂C really is, for which only a predicted structure was used. With little or no cost even then, it may dissolve far beyond the dilute limit, or form a compound that isn't listed.", "With the Cu on Sn, relaxing moves the nearest atoms: 12 Sc by 0.07 Å inwards. The Cu stays on the site, and as nearest neighbours has 12 Sc at 3.13 Å. By the cell's stress and the host's bulk modulus, each atom of Cu would shrink the crystal by 3.9 Å³, or 21% of a mean atom's volume. The Cu has next to no moment.", "On Sc the Cu would change the volume by −6.9 Å³, and has 2 C at 2.18 Å. On C it would change the volume by +21.0 Å³, and has 6 Sc at 2.39 Å.", "Its binding energy with a vacancy of Sc at 3.20 Å is −0.27 eV, so they repel. There the Cu, which is on Sn, moves 0.21 Å away from the empty site. That is counted from the solute and the vacancy in cells of their own, with every cell corrected for its strain.", "No site between the atoms was calculated. Each cell was relaxed again after the Cu, or a lone vacancy's neighbour, had been pushed 0.3 Å off its place, so that no symmetry could hold it. That gained no more than 0.02 eV. A lower form may still have been missed. Zero-point motion and the entropy of vibrations are left out."]}, "run_times": {"this_property": ["Choice of a supercell: 3 s on 16 vCPUs (AMD EPYC).", "r²SCAN single point, 3 runs (5 atoms, 1,800 k-points): 44 s each on 4 vCPUs (AMD EPYC), summing to 2.2 min.", "r²SCAN single point, 11 runs: from 50 s (50 atoms, 3×3×3 k-mesh, spin-polarised) to 3.5 min (49 atoms, 180 k-points) on 16 vCPUs (AMD EPYC), summing to 22 min.", "r²SCAN relaxation in a fixed cell, 15 runs (3×3×3 k-mesh): from 22 s (50 atoms, 4 steps) to 88 s (49 atoms, 6 steps) on 16 vCPUs (AMD EPYC), summing to 13 min.", "Together these used 9.6 vCPU-hours.", "Its runs, timed or not, include those on the perfect crystal, but not any shared ones behind its elements' energies and its competing phases."]}}